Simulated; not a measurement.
{"title": "Ag dissolved in OsAl", "series": ["Ag in intermetallic compounds, on a host atom's site", "Guests in OsAl, on the Al site", "Guests in OsAl, on the Os site"], "method": "Plane-wave PAW DFT in our DFT code, in a neutral periodic cell of the ideal crystal, of fixed size, at 0 K, with no zero-point energy or spin–orbit coupling. The learned potential PET-MAD-S 1.6 proposed starting structures, and gives none of the values. r²SCAN relaxed them with quicker settings: a 2×2×2 k-mesh, a smearing of 0.2 eV, coarser grids, larger cores for a host's late metals, and plane waves that fade out around 390 eV. r²SCAN's energies are single points at those structures, on a 5×5×5 mesh (interpolated from a coarser one) with that cutoff at 570 eV and a search for lower electronic and magnetic states, and are extrapolated from a smearing of 0.1 eV to none. PBEsol, RPBE and optB86b-vdW gave single points on the coarse mesh, with spin only where r²SCAN has moments and with those structures stretched to each one's own lattice, and take r²SCAN's correction for the mesh.", "definitions": "A solution energy is that of putting one guest atom in the crystal, and is positive where that costs energy. The guest comes from face-centred cubic Ag. A removed host atom goes to a reservoir at either of two limits. Each is where the host meets that pure element (hexagonal close-packed Os; face-centred cubic Al) or, if that comes first, where the other element's vacancies cost nothing. Each method has its own limits, which are named as in r²SCAN. These are outer bounds, which ignore antisites, the host's other compounds and any that the guest would form. A relaxation volume is by how much the defect would swell a free crystal, from the cell's pressure. The strain energy is roughly what that swelling would take off the solution energy, and hasn't been taken off. A route's highest saddle includes the making of any vacancy, and so is its activation energy in equilibrium, along its easiest direction. Routes and sites that aren't listed aren't compared, and may be lower.", "known_errors": "These solution energies haven't been checked against measurements. In compounds, activation energies were on average 51% off the measured ones, and 9 of 10 were too high. That misses our mark for the values. In tests, a final mesh 1.6 times as dense moved 9 solution energies by 0.03 eV on average (0.9% of their size, and 0.06 eV at most). Cells of twice the size moved 15 solution energies by 0.05 eV on average (1.4% of their size, and 0.19 eV at most). VASP in our DFT code's place moved 9 solution energies by 0.01 eV on average (0.3% of their size, and 0.03 eV at most).", "doubts": ["Some of these results are doubtful; see the notes after them."], "host": {"name": "OsAl", "structure": "CsCl type", "space_group": "Pm-3m (221)", "r²SCAN lattice constants, Å": [2.998, 2.998, 2.998], "r²SCAN bulk modulus, GPa": 253, "supercell": "108 sites, at least 12.72 Å from their images", "formation energy, eV per atom": {"r²SCAN": -0.44, "PBEsol": -0.35, "RPBE": -0.36, "optB86b-vdW": -0.37}, "r²SCAN mean Bader charges, e": {"Os": -2.29, "Al": 2.29}, "r²SCAN chemical potentials, in eV from the pure elements'": {"Os-rich": {"Os": 0.0, "Al": -0.89}, "Al-rich": {"Os": -0.89, "Al": 0.0}}}, "sites": {"on the Os site": {"solution energy, eV": {"against pure Os": {"r²SCAN": 0.54, "PBEsol": 0.36, "RPBE": 0.56, "optB86b-vdW": 0.46}, "Os-rich": {"r²SCAN": 0.54, "PBEsol": 0.36, "RPBE": 0.56, "optB86b-vdW": 0.46}, "Al-rich": {"r²SCAN": -0.35, "PBEsol": -0.35, "RPBE": -0.17, "optB86b-vdW": -0.27}}, "agreement": "r²SCAN, PBEsol, RPBE and optB86b-vdW put its value against pure Os from 0.36 to 0.56 eV, a spread of 37% of r²SCAN's value.", "in r²SCAN": {"guest's nearest atoms' distances, Å": {"Al": [2.68, 2.68, 2.68, 2.68, 2.68, 2.68, 2.68, 2.68], "Os": [2.99, 2.99, 2.99, 2.99, 2.99, 2.99]}, "guest's Bader charge, e": -0.92, "guest's Bader volume, Å³": 18.2, "guest's moment, μB": 0.0, "relaxation volume, Å³": 3.4, "those distances in the perfect crystal, Å": {"Al": [2.6, 2.6, 2.6, 2.6, 2.6, 2.6, 2.6, 2.6], "Os": [3.0, 3.0, 3.0, 3.0, 3.0, 3.0]}, "guest's distance from the site, Å": 0.0, "largest move of a host atom, Å": 0.09, "strain energy of the fixed cell, eV": 0.01, "atoms around the guest (x y z from it, Å)": "Al 1.55 1.55 1.54; Al 1.55 -1.55 1.55; Al -1.55 -1.55 1.55; Al 1.55 1.55 -1.55; Al 1.55 -1.55 -1.55; Al -1.55 -1.55 -1.55; Al -1.55 1.55 1.55; Al -1.55 1.55 -1.55; Os 0.00 0.00 -2.99; Os 0.00 0.00 2.99; Os 0.00 -2.99 0.00; Os 2.99 0.00 0.00; Os 0.00 2.99 0.00; Os -2.99 0.00 0.00"}}, "on the Al site": {"solution energy, eV": {"against pure Al": {"r²SCAN": 3.74, "PBEsol": 3.3, "RPBE": 3.47, "optB86b-vdW": 3.37}, "Os-rich": {"r²SCAN": 2.85, "PBEsol": 2.6, "RPBE": 2.74, "optB86b-vdW": 2.63}, "Al-rich": {"r²SCAN": 3.74, "PBEsol": 3.3, "RPBE": 3.47, "optB86b-vdW": 3.37}}, "agreement": "r²SCAN, PBEsol, RPBE and optB86b-vdW put its value against pure Al from 3.30 to 3.74 eV, a spread of 12% of r²SCAN's value.", "in r²SCAN": {"guest's nearest atoms' distances, Å": {"Os": [2.63, 2.63, 2.63, 2.63, 2.63, 2.63, 2.63, 2.63], "Al": [3.0, 3.0, 3.01, 3.01, 3.01, 3.01]}, "guest's Bader charge, e": -0.06, "guest's Bader volume, Å³": 13.0, "guest's moment, μB": 0.0, "relaxation volume, Å³": 4.0, "those distances in the perfect crystal, Å": {"Os": [2.6, 2.6, 2.6, 2.6, 2.6, 2.6, 2.6, 2.6], "Al": [3.0, 3.0, 3.0, 3.0, 3.0, 3.0]}, "guest's distance from the site, Å": 0.0, "largest move of a host atom, Å": 0.04, "strain energy of the fixed cell, eV": 0.01, "atoms around the guest (x y z from it, Å)": "Os 1.52 -1.52 -1.51; Os -1.52 1.52 1.52; Os 1.52 1.52 -1.52; Os 1.52 -1.52 1.51; Os -1.52 1.52 -1.52; Os -1.52 -1.52 -1.52; Os 1.52 1.52 1.52; Os -1.52 -1.52 1.52; Al 0.00 0.00 -3.00; Al 0.00 0.00 3.00; Al 3.01 0.00 0.00; Al 0.00 -3.01 0.00; Al 0.00 3.01 0.00; Al -3.01 0.00 0.00"}}}, "compared": {"Os-rich": {"lowest of these sites": {"r²SCAN": "Os site", "PBEsol": "Os site", "RPBE": "Os site", "optB86b-vdW": "Os site"}, "each route's highest saddle over the guest on its lowest site, eV": {"by Os vacancies": {"r²SCAN": 4.26, "PBEsol": 4.31, "RPBE": 3.89, "optB86b-vdW": 4.08}, "by Al vacancies": {"r²SCAN": 7.16, "PBEsol": 7.17, "RPBE": 6.55, "optB86b-vdW": 6.83}}, "lowest of these routes": {"r²SCAN": "by Os vacancies", "PBEsol": "by Os vacancies", "RPBE": "by Os vacancies", "optB86b-vdW": "by Os vacancies"}}, "Al-rich": {"lowest of these sites": {"r²SCAN": "Os site", "PBEsol": "Os site", "RPBE": "Os site", "optB86b-vdW": "Os site"}, "each route's highest saddle over the guest on its lowest site, eV": {"by Os vacancies": {"r²SCAN": 3.38, "PBEsol": 3.6, "RPBE": 3.16, "optB86b-vdW": 3.34}, "by Al vacancies": {"r²SCAN": 9.81, "PBEsol": 9.29, "RPBE": 8.72, "optB86b-vdW": 9.04}}, "lowest of these routes": {"r²SCAN": "by Os vacancies", "PBEsol": "by Os vacancies", "RPBE": "by Os vacancies", "optB86b-vdW": "by Os vacancies"}}}, "notes_on_the_results": {"doubts": ["The route by Os vacancies has doubts, which its own record lists.", "The route by Al vacancies has doubts, which its own record lists."]}, "run_times": ["r²SCAN relaxation of the perfect supercell, in our DFT code (108 atoms): 31 s on 16 vCPUs (AMD EPYC).", "r²SCAN single points at the full cutoff, on the fine mesh with a search for lower electronic states, and on the coarse mesh, in our DFT code, 3 runs (108 atoms): 37 to 43 s each on one H100.", "single points in PBEsol, RPBE, optB86b-vdW, in our DFT code, 3 runs (108 atoms): 11 to 23 s each on one H100.", "relaxations of a reference crystal or molecule in each functional, in our DFT code, 8 runs (1 to 2 atoms): 6 to 28 s each on 8 vCPUs (AMD EPYC, Intel Xeon).", "a search for single sites' forms with the learned potential PET-MAD-S 1.6, which only proposes structures, 2 runs (108 atoms): 53 to 68 s each on 4 vCPUs (AMD EPYC, Intel Xeon).", "r²SCAN relaxations of one site, in our DFT code, 2 runs (108 atoms): 40 to 108 s each on 8 vCPUs (AMD EPYC 9755, Intel Xeon Platinum 8259CL)."]}